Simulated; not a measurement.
{"formula": "CaAgF6", "space_group": "P-1", "property": "orbital make-up of the electronic states", "method": {"name": "r²SCAN, with Löwdin's projections of the states", "program": "our DFT code", "known_error": "In our tests on 61 crystals, our DFT code and VASP agreed within 0.05 eV on a centre and 1 point on a share nine times in ten, but another choice of orbitals often changes a share by 10 to 60% of itself, and typically moves a centre by 0.1 eV, or by 0.3 for an early metal's d and 0.7 for a metal's p."}, "notes": ["Our DFT code projects the states on free atoms' orbitals, made orthogonal by Löwdin's method, and our own script averages over energy, so counts and shares are approximate.", "A shell's centre is the mean energy of the middle 80% of its filled states, over all its element's atoms, and its marks are the means around their 10% and 90% points. Its count includes its share of the bonds, so a formally empty shell has one too.", "What a shell has below the lowest energy that is counted, as in the 2s bands of N, O and F, is left out, so its count can be short.", "Energies are from the valence-band top, and states are counted down to −12 eV. A shell may have gaps between its marks, so its centre is a mean and needn't be a level. Weight in a distant band can pull a mark far out, and the centre too.", "The shares of the highest filled and the lowest empty state are means over any states that are degenerate with them. Those within 0.3 eV can differ, since a flatter band nearby can outweigh that state.", "The rest of the states lies in shells that aren't named, such as most elements' outer s, or in no orbital, as between the atoms. Most metals' empty p shells aren't projected on, so their neighbours' counts and shares take in part of that weight.", "The empty d shell of Ca is projected on for the shares, and not for the counts.", "The d shell of Ca is wide enough to take in part of the neighbours' states, so its weight in the filled states can be too high.", "The remaining notes are on the crystal's structure and ground state.", "r²SCAN can choose the wrong magnetic order, or give one to a crystal that really has none."], "caution": "The crystal's structure or ground state is in some doubt; see the notes after the results.", "structure": {"cell": {"a": 4.275, "b": 5.559, "c": 5.258, "alpha": 97.32, "beta": 101.73, "gamma": 111.82}, "sites": [["Ag", "1a", 0, 0, 0], ["Ca", "1g", 0, 0.5, 0.5], ["F", "2i", 0.2595, 0.9462, 0.7589], ["F", "2i", 0.0771, 0.7378, 0.1805], ["F", "2i", 0.38, 0.3412, 0.2926]], "relaxed_in": "r²SCAN", "starting_structure": "a calculated one from the Alexandria database"}, "values": {"filled_shells": {"Ag 4d": {"electrons_per_atom": 8.6, "centre_eV": -4.69, "lower_mark_eV": -6.5, "upper_mark_eV": -1.2}, "F 2p": {"electrons_per_atom": 5.6, "centre_eV": -2.37, "lower_mark_eV": -4.9, "upper_mark_eV": -1.2}}, "shares_within_0.3_eV_of_the_valence_band_top_percent": {"F 2p": 65, "Ag 4d": 32, "Ca 3d": 1, "the rest": 2}, "shares_within_0.3_eV_of_the_conduction_band_bottom_percent": {"F 2p": 60, "Ag 4d": 37, "Ca 3d": 1, "the rest": 2}, "shares_of_the_highest_filled_state_percent": {"F 2p": 69, "Ag 4d": 29, "the rest": 2}, "shares_of_the_lowest_empty_state_percent": {"F 2p": 60, "Ag 4d": 36, "Ca 3d": 1, "the rest": 3}}, "ground_state": {"method": "r²SCAN", "program": "our DFT code", "energy_above_hull_meV_per_atom": 37, "magnetic_order": "antiferromagnetic"}, "notes_on_the_results": {"notes": ["The remaining notes are on the crystal's structure and ground state.", "The crystal's relaxation moved far from the starting structure.", "Without a U, the gap in r²SCAN of a compound with moments on an open d shell can be several times too narrow."]}, "run_times": {"this_property": ["Our DFT code, r²SCAN single point with density of states, 2 runs (16 atoms, 150 k-points, 990-point k-mesh for the density of states, spin-polarised): 84 s to 1.8 min each on 16 vCPUs (AMD EPYC).", "Of these, the runs added for the analysis of the shells (methods run: r²SCAN) used 22 vCPU-minutes.", "Of these, the runs added for the analysis of the band edges (methods run: r²SCAN) used 29 vCPU-minutes.", "A calculation may also rest on runs that weren't added for it."]}}